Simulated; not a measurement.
{"formula": "BaSc2Si3O10", "space_group": "P2_1/m", "property": "surface energy and band edges", "of": {"face": "(0 0 1)", "termination": "2 O (out of BaO2), with Ba (out of BaO2) at 0.24 Å and Si2O2 at 1.38 Å beneath it as cut"}, "method": {"name": "r²SCAN on a slab, with HSE06 for the band edges that are marked so", "program": "dft", "known_error": "In our tests on ten faces, ionisation energies were on average 0.4 eV off in HSE06 and 0.8 in r²SCAN, and up to 1.1 and 1.7 too low (MgO), and seven faces' affinities 0.3 and 0.4 eV off on average, and up to 0.9 and 1.2; the surface energy is untested."}, "notes": ["The band edges are the crystal's own, and leave out the face's states in the gap.", "The cut isn't flat, but goes round some atoms.", "The cut breaks 12.7 Ba–O (2.76 to 2.97 Å) and 6.3 Sc–O (2.05 Å) bonds per nm², for the two new faces together.", "The slab is bare and stoichiometric. A learned potential (PET-OMat) chose its cut and starting positions, from which r²SCAN relaxed it, with its middle held. A reconstruction may have been missed.", "The remaining notes are on the crystal's structure and ground state.", "The gap in r²SCAN is typically 20 to 30% too narrow, by our tests."], "structure": {"cell": {"a": 5.281, "b": 11.948, "c": 6.602, "beta": 107.19}, "sites": [["Ba", "2e", 0.2396, 0.25, 0.4758], ["Sc", "4f", 0.1518, 0.6018, 0.1777], ["Si", "2e", 0.427, 0.25, 0.0121], ["Si", "4f", 0.3028, 0.5537, 0.7104], ["O", "2e", 0.1238, 0.25, 0.8614], ["O", "2e", 0.6539, 0.25, 0.8928], ["O", "4f", 0.102, 0.5424, 0.8577], ["O", "4f", 0.1482, 0.6116, 0.4865], ["O", "4f", 0.4566, 0.0608, 0.6989], ["O", "4f", 0.4587, 0.1424, 0.1686]], "relaxed_in": "r²SCAN", "starting_structure": "a measured one from the Crystallography Open Database", "slab": {"atoms": 96, "thickness_A": 18.9, "surface_cell": {"a": 5.28, "b": 11.95, "gamma": 90.0}}}, "values": {"surface_energy_J_per_m2": 1.0, "ionisation_energy_eV": 6.85, "electron_affinity_eV": 1.42, "ionisation_energy_hse06_eV": 7.63, "electron_affinity_hse06_eV": 0.79, "gap_at_face_eV": 4.52, "filled_surface_states_above_valence_top_eV": 0.72, "empty_surface_states_below_conduction_bottom_eV": 0.19, "tensile_surface_stress_averaged_over_directions_N_per_m": 1.5, "outer_atoms_move_out_from_slab_middle_A": {"O": -0.1}}, "ground_state": {"method": "r²SCAN", "program": "dft", "energy_above_hull_meV_per_atom": 0, "magnetic_order": "none"}, "run_times": {"this_property": ["The learned potential PET-OMat, first guess at the structure, which DFT may not use (32 atoms): 14 s on 4 vCPUs (AMD EPYC).", "The learned potential PET-OMat, screening and relaxations of candidate slabs, 3 runs (at most 128 atoms): from 3.6 min (1 face) to 18 min (15 faces) on 16 vCPUs, summing to 26 min.", "r²SCAN relaxation in a fixed cell, 6 runs (cell with vacuum): from 33 s (64 atoms, 8 k-points, 5 steps) to 2.3 min (192 atoms, 3 k-points, 8 steps) on 16 vCPUs (AMD EPYC), summing to 7.3 min.", "r²SCAN single point, 10 runs: from 12 s (32 atoms, 64 k-points) to 3.1 min (192 atoms, 8 k-points, cell with vacuum) on 16 vCPUs (AMD EPYC), summing to 8.9 min.", "r²SCAN single point, 2 runs (32 atoms): 23 s (40 k-points) and 26 s (32 k-points) on 4 vCPUs (AMD EPYC).", "r²SCAN single point with band energies, 3 runs (8 k-points, cell with vacuum): from 95 s (96 atoms, bands at 18 k-points) to 4.6 min (192 atoms, bands at 11 k-points) on 16 vCPUs, summing to 9.0 min.", "r²SCAN single point with band energies, 2 runs (32 atoms, bands at 1 k-point): 13 s (12 k-points) and 22 s (24 k-points) on 4 vCPUs (AMD EPYC).", "HSE06 single point with band energies (32 atoms, 12 k-points, bands at 3 k-points): 28 s on 16 vCPUs (AMD EPYC).", "HSE06 single point (64 atoms, 6 k-points, cell with vacuum): 69 min on 16 vCPUs (AMD EPYC).", "HSE06 single point, 2 runs (cell with vacuum): 34 min (96 atoms, 4 k-points) and 43 min (128 atoms, 2 k-points) on 32 vCPUs.", "Together these used 73 vCPU-hours.", "These runs were for 3 cuts of its faces together."]}}